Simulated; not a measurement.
{"formula": "RbNaCoBr4", "space_group": "P2_1/m", "property": "magnetic ground state among collinear orders", "method": {"name": "r²SCAN+U+rVV10 (U = 2.3 eV on Co)", "program": "dft", "known_error": "On oxides and halides with a U in our tests, it told rightly whether a magnet has a net moment or is an antiferromagnet in 158 of 184, missed measured ordered moments by 0.3 μB on average, and gave an order to 10 of 11 that really have none. Its competing phases and elements may have used any of our builds. Put on one zero, their energies agreed within 0.13 meV per atom in nine of ten, but about one magnetic run in fifty ended in another state."}, "notes": ["The moments are spins alone, and a site's is that within a sphere whose radius is about 0.4 of its atom's shortest bond.", "A label such as Br1 counts that element's sites, in the structure's order.", "In our tests on five chlorides and bromides, the gap in r²SCAN with a U was up to 1.5 eV too narrow."], "caution": "Some of these results are doubtful; see the notes after them.", "structure": {"cell": {"a": 6.922, "b": 7.305, "c": 9.046, "beta": 107.93}, "sites": [["Rb", "2e", 0.2577, 0.25, 0.4416], ["Na", "2e", 0.2735, 0.25, 0.9437], ["Co", "2e", 0.7201, 0.25, 0.8233], ["Br", "2e", 0.9036, 0.25, 0.6357], ["Br", "2e", 0.9477, 0.25, 0.0825], ["Br", "4f", 0.4866, -0.0046, 0.7784]], "relaxed_in": "r²SCAN+U+rVV10 (U = 2.3 eV on Co)", "starting_structure": "a calculated one from the Alexandria database"}, "values": {"magnetic_order": "antiferromagnetic", "kind_of_order_is_decided_in_this_method": true, "net_moment_μB_per_formula_unit": 0.0, "site_moments_μB": {"Co": [2.58, -2.58], "Br1": [0.04, -0.04], "Br2": [0.04, -0.04], "Br3": [0.04, -0.04]}, "list_of_orders": [{"order": "the ground state's order (spins opposed in half of the Co–Co pairs at 5.56 Å, half at 6.77 Å and all at 6.92 Å)", "energy_meV_per_magnetic_atom": -1.3}, {"order": "spins opposed in half of the Co–Co pairs at 5.56 Å, half at 6.77 Å and none at 6.92 Å", "energy_meV_per_magnetic_atom": -1.2}, {"order": "spins opposed in all of the Co–Co pairs at 5.56 Å, all at 6.77 Å and all at 6.92 Å", "energy_meV_per_magnetic_atom": -0.5}, {"order": "spins opposed in all of the Co–Co pairs at 5.56 Å, all at 6.77 Å and none at 6.92 Å", "energy_meV_per_magnetic_atom": -0.5}, {"order": "parallel spins", "energy_meV_per_magnetic_atom": 0}]}, "ground_state": {"method": "r²SCAN+U+rVV10", "program": "dft", "energy_above_hull_meV_per_atom": 26}, "notes_on_the_results": {"notes": ["By their coarse meshes of k-points, the list's energies can be several meV off.", "Spins are opposed in half of the Co–Co pairs at 5.56 Å and in half at 6.23 Å. The spins form alternating (110) layers, 4.9 Å apart.", "This is the lowest state found from 11 collinear starts. The list's distances and energies, per Co, are from rougher runs with fewer k-points, on the structure relaxed from parallel spins. With the full k-points, and relaxed only where that promised a gain, this state lies 1.3 meV per Co below parallel spins. Relaxing this order promised next to no gain, so its structure is the one to which the parallel start relaxed. The list leaves out further states, from −0.3 up.", "The electrons with a U may settle in several states, and this is the lowest that a search found in this cell."]}}